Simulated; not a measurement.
{"step": "Al(CH3)Cl* → Al(CH3)* + Cl*", "face": "W(110)", "about": "Part of a network of reactions for the thermal atomic layer deposition of W on itself. The slab was cut from the crystal at rev-vdW-DF2's lattice (a = 3.172 Å), and is 6.7 Å thick, with its lowest 50% of atoms held. In rev-vdW-DF2's tests of this slab with Cl, CO and an adatom, a finer k-mesh than the energies' moved an energy of adsorption by up to 0.04 eV (2.1%), a wider cell (where the site was the same) by 0.010 eV (0.5%), and more held layers by 0.02 eV (0.8%), where the percentages are of those energies' mean size.", "method": "Plane-wave PAW DFT in our DFT code. rev-vdW-DF2 made the structures and vibrations, from starts that learned potentials proposed, and r²SCAN+rVV10, optB88-vdW and RPBE are single points on those structures. optB88-vdW is close kin to rev-vdW-DF2, so their agreement shows little, and RPBE has no dispersion, so it binds large fragments too weakly. A star marks what is adsorbed. Each fragment is alone in its cell on a clean face, where a film that grows is crowded and rough. Energies are electronic, with no zero-point energy unless they say so. The slab is W64, with its lowest 32 atoms held, in a cell of 1.14 nm² by 25 Å, with a dipole correction. Its k-mesh is 3×3 for structures and 3×3 for energies, which are extrapolated from a Gaussian smearing of 0.2 eV. Each energy had a search for lower electronic states. rev-vdW-DF2's also tested for a magnet, and the other methods have spin only where it found one. Wavenumbers are with the slab held still, so by the reduced mass the stretch of a bond to one of its atoms is too low, by up to about half where that atom is much the lighter. Reactants and products are each at their lowest found, and apart, from runs that aren't among those timed here. Atoms count as bonded within 1.22 times the sum of their covalent radii plus 0.1 Å, and hollows of different stacking aren't told apart.", "search": "The learned potential PET-MAD began 18 scans and 40 guesses with the bonds half made, and refined the lowest, which it also tried at 24 other places. Another learned potential climbed from 32 copies of the lowest tops. DFT tried 2 of the lowest paths, and a lower one may exist. Moves between sites and conformers are taken to be faster than the step. One calculator jumped between all these structures, which is the likely cause of any warning on its trajectory's energy.", "known_errors": ["Against 15 barriers of small molecules on Ru, Rh, Ir and NiAl, derived from measurements (three are those of functionals that match molecular beams, one of them RPBE), the mean absolute error was 0.41 eV (46% of the mean size) in rev-vdW-DF2, 0.50 (55%) in r²SCAN+rVV10, 0.35 (39%) in optB88-vdW and 0.16 (18%) in RPBE. On average rev-vdW-DF2 put the 7 from the gas 0.56 eV (77%) too low, the 5 splittings on the surface 0.29 eV (31%) too low and the 3 recombinations 0.28 eV (22%) too high. In rev-vdW-DF2, 29 differences between them of over 0.2 eV (0.87 on average) were 58% off, and 86% had the right sign. So rev-vdW-DF2 missed our pass mark (0.2 eV and 25%, with differences under 50% off and 85% right in sign). RPBE met it. Trends between faces are barely tested. No measured case had a halogen, a precursor or a large ligand, or was on Mo or a silicide.", "In all 26 whole reactions that were checked against tabulated enthalpies (of metal halides, carbonyls and RuO₄), all four methods put the way from the gaseous precursor to the film too far uphill, by a mean 1.6 to 1.9 eV a molecule (47% to 57% of the mean size). Their spread doesn't show this error, and how it's shared among the steps is unknown.", "A random 162 steps were searched again on PET-MAD alone, about three times as hard and from another seed. In rev-vdW-DF2 its top was over 0.1 eV lower (about 14% of a typical barrier) in 24, and that much higher in 11. Only 10 of the lower ones were converged saddles that lead to the products, and those were at most 0.5 eV lower.", "As a test of the program alone, VASP made r²SCAN+rVV10 single points on the same structures for 1099 steps of smaller fragments without spin. Its barriers differed from our DFT code's by a mean 0.004 eV (0.6% of their mean size), and by at most 0.03."], "outcome": "The top is a saddle that was converged on DFT's forces, with a negative curvature along its mode. DFT relaxations from its two sides gave the structures before and after it. Those could stop at 0.05 eV/Å, so either may be a shelf and no true minimum. The Al–Cl distance is already 2.98 Å in the minimum before this saddle, as such a bond is stretched in the reactant too.", "top_above_the_reactants_eV": {"rev-vdW-DF2": 0.02, "r²SCAN+rVV10": 0.04, "optB88-vdW": 0.01, "RPBE": 0.01, "range": "0.03 eV, of values near zero (0.03 eV without RPBE)"}, "reaction_energy_eV": {"rev-vdW-DF2": -0.35, "r²SCAN+rVV10": -0.39, "optB88-vdW": -0.35, "RPBE": -0.4, "range": "0.05 eV, 13% of their mean size (0.04 eV without RPBE)", "signs": "agree"}, "rates": {"about": "By transition-state theory, at kT/h over the highest in free energy of the top and the two sides, with no tunnelling, diffusion or count of equivalent paths. Where two fragments meet, a constant is per site, and is to be multiplied by both coverages. The adsorbate's atoms vibrate harmonically on a rigid slab, with imaginary modes and those under 50 cm⁻¹ raised to that, which understates the entropy of what is loosely bound.", "°C": [200, 300, 400], "forward": {"rev-vdW-DF2_zero_point_change_to_the_top_eV": -0.01, "rev-vdW-DF2_prefactor_over_the_top_at_300_°C_per_s": "2.5e+12", "log10_rate_constant_per_s": {"rev-vdW-DF2": [12.2, 12.2, 12.3], "r²SCAN+rVV10": [12.0, 12.1, 12.2], "optB88-vdW": [12.3, 12.3, 12.4], "RPBE": [12.3, 12.3, 12.3], "range": [0.3, 0.2, 0.2], "range_without_RPBE": [0.3, 0.2, 0.2]}}, "backward": {"rev-vdW-DF2_zero_point_change_to_the_top_eV": -0.01, "rev-vdW-DF2_prefactor_over_the_top_at_300_°C_per_s": "2.6e+12", "log10_rate_constant_per_s": {"rev-vdW-DF2": [8.5, 9.2, 9.7], "r²SCAN+rVV10": [7.9, 8.7, 9.3], "optB88-vdW": [8.6, 9.3, 9.8], "RPBE": [8.0, 8.8, 9.3], "range": [0.7, 0.6, 0.5], "range_without_RPBE": [0.7, 0.6, 0.5]}}}, "in_rev-vdW-DF2": {"apart": {"Al(CH3)Cl*": "Al to 3 W; Cl to 3 W", "Al(CH3)*": "Al to 4 W", "Cl*": "Cl to 3 W"}, "along_the_path": {"before": {"eV_against_the_top_on_the_structures_mesh": -0.02, "parting_Al1–Cl6_Å": 2.98, "bonded": "Al to 3 W; Cl to 3 W"}, "top": {"eV_against_the_top_on_the_structures_mesh": 0.0, "parting_Al1–Cl6_Å": 3.41, "bonded": "Al to 3 W; Cl to 3 W"}, "after": {"eV_against_the_top_on_the_structures_mesh": -0.38, "parting_Al1–Cl6_Å": 4.9, "bonded": "Al to 4 W; Cl to 3 W"}}, "at_the_top": {"bonds_to_the_slab_Å": {"Al1–W(s)": [2.63, 2.64, 3.24], "Cl6–W(s)": [2.51, 2.58, 2.62]}, "own_bonds_Å": {"Al1–C2": 1.96, "C2–H3": 1.1, "C2–H4": 1.1, "C2–H5": 1.1}, "bader_charge_e": 0.07, "bader_charges_e": {"Al1": 1.37, "C2": -0.74, "H3": 0.01, "H4": 0.02, "H5": 0.02, "Cl6": -0.62}, "work_function_eV": {"clean": 5.02, "with_it": 4.66}, "d_band_centre_of_the_bonded_atoms_when_clean_eV": 0.0, "largest_move_of_a_slab_atom_Å": 0.09, "wavenumbers_cm-1": "47i 43 61 98 118 126 147 232 236 625 630 640 1162 1392 1394 2937 3019 3022", "structure_Å": "Al1 0.00 0.00 2.20; C2 -0.10 0.17 4.15; H3 -0.01 -0.82 4.62; H4 0.72 0.80 4.53; H5 -1.05 0.61 4.46; Cl6 -0.75 3.32 1.96; W(s) 1.45 -0.18 0.01; W(s) 0.56 2.35 0.05; W(s) -1.39 -0.23 -0.02; W(s) -0.43 5.01 0.04; W(s) -2.28 2.39 0.05"}}, "notes_on_the_results": {"doubts": ["Al(CH3)Cl* is 0.48 eV higher in rev-vdW-DF2 in the lowest pose found with no bond past the usual limit."]}, "run_times": ["a search for a fragment's poses with the learned potential PET-MAD (70 atoms): 335 s on 16 vCPUs (AMD EPYC).", "a search for a step's saddles with the learned potential PET-MAD (70 atoms): 660 s on 16 vCPUs (Intel Xeon).", "rev-vdW-DF2 search for a saddle and its ends in our DFT code, with the learned potential PET-MAD choosing the steps, 4 runs (70 atoms): 619 to 2,332 s each on 16 vCPUs (AMD EPYC, Intel Xeon).", "rev-vdW-DF2 relaxation of a slab in our DFT code (64 atoms): 78 s on 16 vCPUs (Intel Xeon).", "rev-vdW-DF2 single point on a slab in our DFT code, with a search for lower electronic states, 3 runs (64 to 70 atoms): 122 to 479 s each on 16 vCPUs (AMD EPYC, Intel Xeon).", "r²SCAN+rVV10 single point on a slab in our DFT code, with a search for lower electronic states, 2 runs (64 to 70 atoms): 151 to 201 s each on 16 vCPUs (AMD EPYC).", "optB88-vdW single point on a slab in our DFT code, with a search for lower electronic states, 2 runs (64 to 70 atoms): 45 to 112 s each on 16 vCPUs (AMD EPYC, Intel Xeon).", "RPBE single point on a slab in our DFT code, with a search for lower electronic states, 2 runs (64 to 70 atoms): 29 to 43 s each on 16 vCPUs (AMD EPYC).", "searches for saddles and their ends with a learned potential, and not DFT (70 atoms): 17 s on one shared H100.", "rev-vdW-DF2 force constants of an adsorbate by finite differences in our DFT code (70 atoms): 1,320 s on 16 vCPUs (AMD EPYC)."]}